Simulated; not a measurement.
{"film": "amorphous In–Zn oxide (In:Zn = 1:2)", "defect": "an oxygen vacancy", "method": "Plane-wave PAW DFT in VASP 6.6.1, with the potentials In_d, Ga_d_GW, Zn, O and H, at 450 eV, in a periodic amorphous cell of about 72 metal atoms, made self-consistent at the one k-point (¼, ¼, ¼). Each run begins with a rough one in PBEsol, which in a charged cell gives a BRMIX warning, as it starts from neutral atoms. Every run is a single point at a structure that r²SCAN relaxed in our DFT code, in a cell that a learned potential had quenched. A defect's structure is a minimum from a search about one site. It needn't be the lowest there, nor its charge the stable one. The cell has one defect for about 100 O, and a uniform background cancels any charge. Its O are matched to the perfect film's by the least movement, which also names any vacant site, and a distance from the defect is from the nearest of that site and its H. r²SCAN and LAK are meta-GGAs, and HSE06 is a screened hybrid. A hyperfine coupling, as ESR or ENDOR sees it, is between the cell's one unpaired electron and a nucleus, with the atoms at rest, scalar relativity and no spin–orbit coupling. It has an isotropic (Fermi contact) part and a dipolar one, and its principal values include both. The core's polarisation is included for O, and left out for the metals. The nuclear g-factors are 5.586 for ¹H, −0.758 for ¹⁷O, 1.231 for ¹¹⁵In, 1.344 for ⁶⁹Ga and 0.350 for ⁶⁷Zn, from PySCF's table. An atom's spin is that within its own sphere, so the atoms' spins add up to less than one, and H's small sphere holds only about 37% of a neutral H atom's. The spread is the share of the atoms over which the spin lies, by the participation ratio of their spins' sizes. The pattern's standard deviation is that in field of all the ESR lines together, resolved splittings included, from the couplings of all the cell's In, Ga and H, taken as those isotopes, over all directions, at a g of 2 and in a much greater field. It isn't one line's width, and where one nucleus gives most of it, ESR may see separate lines. In, Ga and Zn count as bonded to O within 2.65, 2.35 and 2.5 Å, and to H within 2.45, 2.2 and 2.25, and H to O within 1.3.", "film's_making": "The film is modelled by 7 cubic, periodic and stoichiometric cells of 156 atoms, with no surface and no hydrogen of their own. A learned potential cooled each from a melt, at 10 K/ps from 1,900 to 700 K, at no pressure. 1 more of this film's cells was dropped for beginning to crystallise. r²SCAN relaxed the cells to zero pressure, though a cube keeps a shear stress of about 1 GPa, and aged them: it put a vacancy (neutral, and +2) or a proton at each O, or a hydride beside each metal atom, relaxed, undid that and relaxed again, and kept any form that was over 0.04 eV lower with no O–O or metal–metal bond. A wider search can still find lower ones. A sputtered or ALD film isn't made so, and its structure may differ.", "known_errors": "Such a form is almost never the stable one, and many sites have none. Of about 2,100, 99% lay over the mean of the two neighbouring charges in HSE06, and a neutral H atom by 1.7 to 3.2 eV. In eight small radicals in r²SCAN, each element's largest principal values were on average within 3% of those of PySCF with all electrons. In another, whose spin lies in a p orbital of O, r²SCAN's isotropic part there was 50% too large, and HSE06's 4%. At a Zn with spin in its d shell, the core's term that is left out can exceed the isotropic coupling. In six defects' cells in r²SCAN, four k-points moved the largest isotropic coupling by at most 3%, though in three the gap closed, so a larger cell, which wasn't tried, might not hold the electron so. LAK's and HSE06's values are at r²SCAN's structure, and would differ at their own. No second code has repeated a film.", "lab_check": "Against the largest principal values at ten nuclei, of interstitial Zn in ZnSe, H in CaF₂, muonium in MgO and the radicals ZnH, GaO and InO, HSE06's median miss was 5%, with eight within 30%, which passes our bars of 15% and three quarters. r²SCAN's was 5%, and LAK's 6%. But the only Ga and In among them, in GaO and InO, were 46 and 68% too small in HSE06, 30 and 44% in r²SCAN, and 10 and 12% in LAK. We found no measured coupling of a vacancy, or in a film.", "series": "Hyperfine couplings: oxygen vacancies in amorphous In–Zn oxide (In:Zn = 1:2)", "cell": {"name": "cell 2, site 96", "atoms_with_no_defect": "In24 Zn48 O84", "side_Å": 12.53, "film's_density_g/cm³": 6.17}, "charge": "+1", "metals_about_the_vacant_site_in_the_perfect_film": "In2Zn2", "atoms_within_4_Å_of_the_defect_or_described_below,_by_their_numbers_in_this_cell,_xyz_in_Å": "the vacant site: 0.00 0.00 0.00; In 18: -0.99 -1.06 -1.14; Zn 41: -1.39 0.32 1.43; O 85: 0.13 1.57 1.71; In 3: 0.68 2.51 -0.03; O 140: -0.74 0.63 -2.47; O 134: 1.85 -0.86 1.76; Zn 42: 2.98 -0.20 -0.01; Zn 33: 0.13 -1.92 2.33; O 152: -2.91 1.13 0.46; O 104: 0.19 -2.20 -2.46; O 125: 2.86 1.65 0.58; O 122: 1.44 2.35 -1.94; O 74: -1.36 3.08 -0.77; O 97: 2.90 -0.65 -1.82; In 15: -2.67 1.53 -1.74; In 10: 2.12 1.16 2.61; O 118: -1.81 -3.04 -0.69; O 124: -1.87 0.04 3.20; Zn 53: 2.22 0.81 -2.90; O 139: -1.89 -2.51 2.06; O 92: -3.14 -0.58 -2.00; O 109: 0.62 -3.61 1.45; Zn 59: -2.37 2.97 1.03; In 8: -0.27 2.88 -3.04", "about_this_form": ["A wider search in r²SCAN has since found a lower form at this site and charge."], "electrons": "one more than O²⁻, OH⁻, H⁻ and H₂ need", "spin's_spread": {"r²SCAN": 0.06, "LAK": 0.055, "HSE06": 0.048}, "atom_with_the_most_spin_in_its_sphere": {"r²SCAN": "In 18", "LAK": "In 18", "HSE06": "In 18"}, "nuclei,_which_are_any_H_and_the_atoms_with_the_most_spin_or_contact_density": [{"nucleus": "¹¹⁵In of atom 18", "neighbours": "O at 2.10, 2.16, 2.20 and 2.37 Å; nearest metal Zn at 2.94 Å", "from_the_defect_Å": 1.84, "in_the_perfect_film": "O at 2.06, 2.08, 2.17, 2.20 and 2.23 Å; nearest metal Zn at 2.90 Å", "moved_from_there_Å": 0.3, "spin_in_s,_p_and_d": {"r²SCAN": "0.087 0.075 0.008", "LAK": "0.097 0.086 0.004", "HSE06": "0.106 0.078 0.009"}, "isotropic_coupling_MHz": {"r²SCAN": 2653, "LAK": 2796, "HSE06": 2956}, "principal_values_MHz": {"r²SCAN": [2571, 2574, 2814], "LAK": [2704, 2711, 2974], "HSE06": [2862, 2871, 3135]}}, {"nucleus": "¹⁷O of atom 140", "neighbours_(and_how_many_O_each_metal_has)": "In at 2.16 Å (4 O), In at 2.25 Å (6 O), In at 2.37 Å (6 O), In at 2.44 Å (6 O)", "from_the_defect_Å": 2.66, "in_the_perfect_film": "In at 2.17 Å (5 O), In at 2.26 Å (6 O), In at 2.30 Å (6 O), In at 2.37 Å (6 O)", "moved_from_there_Å": 0.33, "spin_in_s,_p_and_d": {"r²SCAN": "0.004 0.090 0.000", "LAK": "0.005 0.092 0.000", "HSE06": "0.005 0.094 0.000"}, "isotropic_coupling_MHz": {"r²SCAN": -36.2, "LAK": -40.0, "HSE06": -35.3}, "principal_values_MHz": {"r²SCAN": [-19.0, -19.5, -70.0], "LAK": [-23.8, -24.2, -71.9], "HSE06": [-17.0, -17.6, -71.3]}}, {"nucleus": "¹⁷O of atom 118", "neighbours_(and_how_many_O_each_metal_has)": "Zn at 1.95 Å (4 O), Zn at 2.00 Å (4 O), In at 2.20 Å (4 O), In at 2.23 Å (6 O)", "from_the_defect_Å": 3.61, "in_the_perfect_film": "Zn at 1.96 Å (4 O), Zn at 1.99 Å (4 O), In at 2.20 Å (5 O), In at 2.26 Å (6 O)", "moved_from_there_Å": 0.08, "spin_in_s,_p_and_d": {"r²SCAN": "0.004 0.070 0.000", "LAK": "0.004 0.071 0.000", "HSE06": "0.005 0.069 0.000"}, "isotropic_coupling_MHz": {"r²SCAN": -35.3, "LAK": -38.3, "HSE06": -37.7}, "principal_values_MHz": {"r²SCAN": [-21.8, -21.9, -62.2], "LAK": [-25.3, -25.6, -63.9], "HSE06": [-24.0, -24.2, -64.8]}}, {"nucleus": "⁶⁷Zn of atom 41", "neighbours": "O at 1.85, 1.97 and 1.99 Å; nearest metal Zn at 2.85 Å", "from_the_defect_Å": 2.02, "in_the_perfect_film": "O at 1.85, 1.96, 2.05 and 2.05 Å; nearest metal Zn at 2.83 Å", "moved_from_there_Å": 0.19, "spin_in_s,_p_and_d": {"r²SCAN": "0.020 0.030 0.013", "LAK": "0.020 0.032 0.012", "HSE06": "0.023 0.033 0.010"}, "isotropic_coupling_MHz": {"r²SCAN": 89, "LAK": 85, "HSE06": 96}, "principal_values_MHz": {"r²SCAN": [81, 82, 103], "LAK": [77, 78, 101], "HSE06": [88, 89, 110]}}, {"nucleus": "¹¹⁵In of atom 15", "neighbours": "O at 2.15, 2.18, 2.21, 2.25, 2.25 and 2.25 Å; nearest metal Zn at 2.98 Å", "from_the_defect_Å": 3.53, "in_the_perfect_film": "O at 2.14, 2.21, 2.23, 2.24, 2.26 and 2.27 Å; nearest metal Zn at 2.99 Å", "moved_from_there_Å": 0.05, "spin_in_s,_p_and_d": {"r²SCAN": "-0.001 -0.002 0.000", "LAK": "-0.002 -0.002 -0.001", "HSE06": "-0.001 -0.002 -0.001"}, "isotropic_coupling_MHz": {"r²SCAN": -35.7, "LAK": -40.4, "HSE06": -35.8}, "principal_values_MHz": {"r²SCAN": [-34.8, -36.0, -36.3], "LAK": [-39.2, -40.7, -41.4], "HSE06": [-34.9, -36.1, -36.5]}}, {"nucleus": "¹¹⁵In of atom 8", "neighbours": "O at 2.10, 2.10, 2.12, 2.13, 2.37 and 2.52 Å; nearest metal In at 3.05 Å", "from_the_defect_Å": 4.2, "in_the_perfect_film": "O at 2.09, 2.12, 2.13, 2.13, 2.30 and 2.54 Å; nearest metal In at 3.03 Å", "moved_from_there_Å": 0.04, "spin_in_s,_p_and_d": {"r²SCAN": "0.001 0.000 0.001", "LAK": "0.000 0.000 0.001", "HSE06": "0.001 0.000 0.001"}, "isotropic_coupling_MHz": {"r²SCAN": 18.5, "LAK": 12.2, "HSE06": 16.5}, "principal_values_MHz": {"r²SCAN": [17.3, 17.8, 20.5], "LAK": [11.0, 11.5, 14.1], "HSE06": [15.1, 15.6, 18.7]}}], "ESR_pattern's_standard_deviation_mT": {"whole": {"r²SCAN": 272.5, "LAK": 287.3, "HSE06": 303.6}, "without_the_nucleus_that_adds_most": {"r²SCAN": 4.7, "LAK": 4.7, "HSE06": 4.6}}, "run_times": ["r²SCAN single point with spin, and hyperfine couplings, in VASP (155 atoms): 2,029 s on 16 vCPUs (AMD EPYC).", "LAK single point with spin, and hyperfine couplings, in VASP (155 atoms): 1,899 s on 16 vCPUs (AMD EPYC).", "HSE06 single point with spin, and hyperfine couplings, in VASP (155 atoms): 2,566 s on 32 vCPUs (Intel Xeon)."]}